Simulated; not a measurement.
{"formula": "La2Ni4In3", "space_group": "Cmce", "property": "optical response and colour of a metal", "method": {"name": "r²SCAN", "program": "dft", "known_error": "In our tests on 21 metals, its reflectance near 633 nm missed the measured one by 4 percentage points in the median, but by 19 to 28 in copper, TiN and AuAl₂, and in an earlier test by 38 in VN."}, "notes": ["The spectrum is that of independent particles, without local fields or spin–orbit coupling. The free electrons' damping isn't calculated, but taken as 0.1 eV. The transitions between bands are smeared by 0.1 eV, and their lifetimes, which would smooth peaks and dips, are left out.", "A reflectance is a flat surface's at normal incidence, and the colour is that of its mirror reflection in daylight. They and ε are means over polarisations. The film is free-standing and has that mean ε, and the sunlight is AM1.5G. The sphere is far smaller than the wavelength, and a value for a range is a mean over photon energy.", "r²SCAN misplaces the f levels of La, so the transitions from or to them are unreliable.", "The lowest plasmon is taken as the first energy at which ε₁ rises through zero with an ε₂ under 2, or under 5 if that zero is sharp. The strongest peak of energy loss can lie far higher. Over 8 eV ε₁ often grazes zero, so the plasmon can be many eV wide, and another zero could have counted. Its energy hasn't been tested against measurement."], "structure": {"cell": {"a": 6.187, "b": 16.948, "c": 6.607}, "sites": [["La", "8f", 0, 0.1028, 0.4325], ["Ni", "8e", 0.25, 0.4176, 0.25], ["Ni", "8f", 0, 0.1592, 0.0015], ["In", "4a", 0, 0, 0], ["In", "8e", 0.25, 0.2589, 0.25]], "relaxed_in": "r²SCAN", "starting_structure": "a guess, made by putting other elements into a known structure and scaling its cell"}, "values": {"unscreened_plasma_energy_of_free_electrons_eV": 2.87, "least_unscreened_plasma_energy_over_polarisations_eV": 2.18, "polarisation_of_plasmon_and_onset": "along c", "lowest_plasmon_eV": 12.59, "interband_onset_eV": null, "reflectance_percent": {"450 nm": 49, "550 nm": 49, "633 nm": 50, "650 nm": 50}, "permittivity_at_633_nm": {"ε1": 1.7, "ε2": 17}, "interband_ε2": {"0.5 eV": 79, "0.75 eV": 45, "1 eV": 30, "1.25 eV": 24, "1.5 eV": 20, "2 eV": 17, "3 eV": 14, "5 eV": 8.3}, "colour_CIELAB": {"L*": 76, "a*": 0, "b*": 0, "C*": 1}, "sunlight_absorbed_by_an_opaque_piece_percent": 44, "daylight_through_a_10_nm_film_percent": 26, "width_of_hyperbolic_range_eV": 0.0, "absorption_of_a_small_sphere_in_water_um2_per_um3": {"400 to 700 nm": 15, "700 to 1350 nm": 6.4}, "mean_interband_ε2_from_800_to_2500_nm": 36}, "ground_state": {"method": "r²SCAN", "program": "dft", "energy_above_hull_meV_per_atom": 65, "magnetic_order": "none"}, "notes_on_the_results": {"notes": ["The free electrons' plasma energy is 2.87 eV (3.1 along a, 2.2 along b and 3.2 along c). The plasmon is given for light polarised along c, where the crystal conducts best. That polarisation's ε₁ first rises through zero at 1.38 eV, but with an ε₂ of 26 that is too damped to count as a plasmon. The lowest zero that is sharp, or has little loss, is the plasmon at 12.59 eV.", "For light polarised along c, the ε₂ of the transitions between bands is already over 1 at 0.3 eV, the lowest energy that is looked at, so no onset is given. A clear window, in which it stays under 1 just above the plasmon, is looked for only where the plasmon lies under 5 eV.", "At 633 nm, by axis, ε is 0.29 + 16i along a, 4.6 + 15i along b and 0.34 + 22i along c. Depending on the polarisation, it reflects 49% along a, 45% along b and 55% along c, a contrast of 10 points.", "The absorption of a small sphere of it in water has no strong, clear peak between 0.5 and 5 eV, but rises to 64 μm² per μm³ by 5 eV. The sphere's plasmon needs ε₁ near −3.5 and a small ε₂.", "From 1.22 eV to 1.70 eV, ε₁ is negative for one polarisation and positive for another, and that is the widest of several such stretches. But to count as hyperbolic it has to be larger in size than ε₂ in both, and no such range is 0.05 eV wide. Within that stretch it comes nearest at 1.32 eV, where ε is −8.8 + 22i along a, 1.4 + 21i along b and −0.35 + 27i along c."]}, "run_times": {"this_property": ["r²SCAN single point with independent-particle optics (18 atoms, 200 k-points, 100-point k-mesh for the optics, 323 bands, k·p interpolation between the k-points): 88 s on 16 vCPUs (Intel Xeon)."]}}